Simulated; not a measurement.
{"formula": "CrB2", "space_group": "P6/mmm", "property": "a calculation that gave no result", "of": "relaxed structure and ground state", "method": {"name": "r²SCAN-L", "program": "VASP 6.6.1", "in_general": "The crystal is relaxed with density functional theory in VASP, a plane-wave PAW code, using r²SCAN-L, a meta-GGA functional that takes the density's Laplacian in place of the orbitals' kinetic energy, with spin. DFT starts from a learned potential's guess (PET-MAD or PET-OMat) where that lies near the starting structure, and from the starting structure too where the guess goes far. A few collinear magnetic orders are tried wherever a moment survives, and the relaxation keeps the starting symmetry unless such an order lowers it. All this is at 0 K, for perfectly ordered crystals, without zero-point energy, spin–orbit coupling, a Hubbard U or long-range dispersion forces. VASP gives the energies, forces and stresses, and our own optimiser moves the atoms and the cell, with the stress corrected for the finite cutoff. With moments it converges badly in VASP at these settings. In our tests on 16 small magnets a tenth of its runs failed, and only four crystals had a result after four or more hours on 16 CPUs. Four elements that it doesn't take here converged in it to energies that seem too low by over 0.1 eV per atom, and a compound could do the same."}, "notes": ["Its times may leave out other runs that it had begun."], "structure": {"relaxed_in": null, "starting_structure": "a measured one from the Crystallography Open Database", "before_relaxation": {"space_group": "P6/mmm", "cell": {"a": 2.97, "c": 3.07}, "sites": [["Cr", "1a", 0, 0, 0], ["B", "2d", "1/3", "2/3", 0.5]]}}, "notes_on_the_results": {"notes": ["The electrons settled in another state when the bands were calculated."]}, "run_times": {"this_calculation": ["VASP, r²SCAN-L single point, 17 runs (light settings): from 16 s (3 atoms, 11×11×11 k-mesh) to 4.8 min (6 atoms, 594 k-points, spin-polarised) on 4 vCPUs, summing to 33 min.", "VASP, r²SCAN-L single point, 4 runs (spin-polarised): from 2.5 min (12 atoms, 432 k-points, light settings) to 5.2 min (6 atoms, 972 k-points) on 16 vCPUs, summing to 15 min.", "The learned potential PET-OMat, finite-difference Hessian to precondition DFT's relaxation, 5 runs: from 8 s (3 atoms) to 10 s (6 atoms) on 4 vCPUs (AMD EPYC), summing to 46 s.", "VASP, r²SCAN-L relaxation (3 atoms, 10×10×10 k-mesh, spin-polarised, 4 steps): 11 min on 4 vCPUs (AMD EPYC).", "VASP, r²SCAN-L relaxation, 4 runs (spin-polarised): from 8.8 min (3 atoms, 5,508 k-points, 4 steps) to 31 min (6 atoms, 972 k-points, 6 steps) on 16 vCPUs (Intel Xeon), summing to 66 min.", "VASP, r²SCAN-L single point with band energies, 3 runs (6 atoms, 972 k-points, bands at 394 k-points, spin-polarised): 3.9 to 7.3 min each on 16 vCPUs, summing to 16 min.", "Together these used 29 vCPU-hours."]}}